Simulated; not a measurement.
{"material": "amorphous Al₂O₃ on InGaSb₂", "family": "amorphous insulators on silicon, germanium and other cubic channels", "design": {"channel": "InGaSb2", "host": "Al", "guest": "Al", "share": 0.2, "nitrogen": 0}, "what": "one periodic stack of amorphous Al₂O₃ and InGaSb₂(001), with two interfaces", "formula": "Al80Ga24In24O132Sb40", "method": "A stack is periodic, with two abrupt interfaces on InGaSb₂(001), and has no native oxide, interlayer, hydrogen or fixed charge. Both of the channel's faces end in Ga and In. The insulator has just enough extra anions to take the electrons of the faces' cut bonds. The channel is an unstrained, ordered cell of eight atoms, and not a random alloy. The insulator was melted and quenched between the faces by the learned potential PET-MAD, with every mass set to 25 u, under restraints that keep the channel whole, its back bonds free of anions, the anions apart and the film unpolarised. Then r²SCAN relaxed it for up to about eight steps at one k-point, with the channel's inner planes held, and lined up the two sides by the potentials at their atoms. The insulator's edges are medians over 6 cells of the glass alone, which PET-MAD quenched and r²SCAN relaxed. They are from PBE0 with 1/ε∞ of exact exchange, in one snapshot of PET-MAD's zero-point and 300 K vibrations. The channel's edges are HSE06's at r²SCAN's lattice, with the valence edge raised as spin–orbit coupling raises r²SCAN's. The code is our DFT code, but for the channel's lattice and spin–orbit shift and the glass's ε∞, which are VASP's.", "check_against_measurements": {"summary": "This method failed its check, against internal photoemission from one group on 12 channels and photoemission from seven groups on silicon. Between channels, a change in the insulator's conduction edge over the channel's valence edge was 0.68 eV off (root mean square), where 0.5 was allowed and predicting no change gives 0.70. A change of insulator was 0.69 eV off for electrons, against 0.64, and 0.87 for holes, against 0.92. Without silica, both were about twice as far off as predicting no change. Against internal photoemission, the conduction edges of insulators other than silica lay 0.5 eV too low on silicon, on average, and 0.5 eV too high on germanium. Barriers for holes were 0.7 eV too high on average, and Al₂O₃'s and HfO₂'s on silicon 0.9 to 2.3 eV too high. Nine of the alloy channels weren't compared, SiGe among them. The channel's gap, which the barrier for electrons subtracts, is unchecked, as are the density, the permittivity and the bonds.", "properties": {}}, "caveats": ["The potential feels no long-range field, and it sets where the ions near the interface end up, and so the interface's dipole. Melting eight pairs again in r²SCAN moved their mean barriers by up to 0.7 eV, and the standard errors leave that out.", "A stack has a gap if r²SCAN gives it over 0.3 eV at its one k-point. The others are averaged in, and the mean is unsound if they are the majority.", "By our own rule, a cell is partly crystallised if its cations' strongest Bragg peak is over half a perfect crystal's. Glassy ones have 0.15 to 0.4 of it, and some lie between.", "The hybrid's gaps of these glasses can miss those of real films by about 2 eV either way. Silica's is 9.9 eV against a measured 8.9 (Afanas'ev and Stesmans, 2000)."], "caution": "Some of these results are doubtful; see the notes after them.", "this_stack": {"electron_barrier_ev": 2.918, "hole_barrier_ev": 4.212, "r2scan_gap_at_one_k_point_ev": 0.846}, "mean_of_all_stacks": {"electron_barrier_ev": 3.011, "hole_barrier_ev": 4.119, "percent_with_a_gap": 90.0}, "partly_crystallised": false, "strongest_bragg_peak_of_the_cations": 0.113, "mean_atom_of_the_channel_faces": {"bonds_to_insulator_anions": 2.25, "bonds_to_insulator_cations": 0.312, "bonds_along_the_face": 0.0, "share_with_under_four_bonds": 0.062}, "largest_force_left_ev_angstrom": 0.1, "quench_ps": 13.8, "structure_from_learned_potential": {"lattice_angstrom": [[12.697, 0.0, 0.0], [0.0, 12.697, 0.0], [0.0, 0.0, 33.661]], "sites_fractional": [["Ga", 0.0385, 0.0338, 0.4733], ["In", 0.2863, 0.2827, 0.4867], ["Ga", 0.0348, 0.521, 0.4658], ["In", 0.2349, 0.7681, 0.4738], ["Ga", 0.5229, 0.0148, 0.4781], ["In", 0.6861, 0.2224, 0.4909], ["Ga", 0.5068, 0.5033, 0.4501], ["In", 0.7046, 0.7049, 0.4567], ["Sb", 0.1399, 0.3742, 0.4274], ["Sb", 0.3862, 0.1318, 0.4306], ["Sb", 0.1099, 0.8859, 0.4222], ["Sb", 0.3764, 0.6468, 0.4225], ["Sb", 0.6293, 0.3576, 0.4194], ["Sb", 0.8753, 0.1372, 0.4367], ["Sb", 0.6168, 0.8836, 0.42], ["Sb", 0.8869, 0.6207, 0.422], ["Ga", 0.9997, 0.2528, 0.3829], ["In", 0.2576, 0.0089, 0.3793], ["Ga", 0.9969, 0.752, 0.3768], ["In", 0.2541, 0.5051, 0.3772], ["Ga", 0.4963, 0.2447, 0.3776], ["In", 0.7619, 0.0099, 0.3794], ["Ga", 0.5021, 0.7592, 0.3754], ["In", 0.7527, 0.4969, 0.3757], ["Sb", 0.1164, 0.125, 0.3301], ["Sb", 0.3836, 0.375, 0.3301], ["Sb", 0.1164, 0.625, 0.3301], ["Sb", 0.3836, 0.875, 0.3301], ["Sb", 0.6164, 0.125, 0.3301], ["Sb", 0.8836, 0.375, 0.3301], ["Sb", 0.6164, 0.625, 0.3301], ["Sb", 0.8836, 0.875, 0.3301], ["Ga", 0.0, 0.0, 0.2829], ["In", 0.25, 0.25, 0.2829], ["Ga", 0.0, 0.5, 0.2829], ["In", 0.25, 0.75, 0.2829], ["Ga", 0.5, 0.0, 0.2829], ["In", 0.75, 0.25, 0.2829], ["Ga", 0.5, 0.5, 0.2829], ["In", 0.75, 0.75, 0.2829], ["Sb", 0.1164, 0.375, 0.2358], ["Sb", 0.3836, 0.125, 0.2358], ["Sb", 0.1164, 0.875, 0.2358], ["Sb", 0.3836, 0.625, 0.2358], ["Sb", 0.6164, 0.375, 0.2358], ["Sb", 0.8836, 0.125, 0.2358], ["Sb", 0.6164, 0.875, 0.2358], ["Sb", 0.8836, 0.625, 0.2358], ["Ga", 0.0, 0.25, 0.1886], ["In", 0.25, 0.0, 0.1886], ["Ga", 0.0, 0.75, 0.1886], ["In", 0.25, 0.5, 0.1886], ["Ga", 0.5, 0.25, 0.1886], ["In", 0.75, 0.0, 0.1886], ["Ga", 0.5, 0.75, 0.1886], ["In", 0.75, 0.5, 0.1886], ["Sb", 0.1164, 0.125, 0.1415], ["Sb", 0.3836, 0.375, 0.1415], ["Sb", 0.1164, 0.625, 0.1415], ["Sb", 0.3836, 0.875, 0.1415], ["Sb", 0.6164, 0.125, 0.1415], ["Sb", 0.8836, 0.375, 0.1415], ["Sb", 0.6164, 0.625, 0.1415], ["Sb", 0.8836, 0.875, 0.1415], ["Ga", 0.9937, 0.0092, 0.0985], ["In", 0.2505, 0.2523, 0.0917], ["Ga", 0.9958, 0.5027, 0.0968], ["In", 0.2518, 0.7479, 0.0948], ["Ga", 0.4966, 0.0076, 0.0954], ["In", 0.7471, 0.2535, 0.0926], ["Ga", 0.5077, 0.4946, 0.0945], ["In", 0.7493, 0.7466, 0.0954], ["Sb", 0.1061, 0.3845, 0.0466], ["Sb", 0.3998, 0.1399, 0.0439], ["Sb", 0.1214, 0.8955, 0.0569], ["Sb", 0.3739, 0.6082, 0.0465], ["Sb", 0.6134, 0.3739, 0.045], ["Sb", 0.8844, 0.1203, 0.0477], ["Sb", 0.6187, 0.8805, 0.0514], ["Sb", 0.875, 0.6142, 0.0489], ["Ga", 0.9834, 0.2645, 0.0007], ["In", 0.2816, 0.983, 0.0088], ["Ga", 0.9897, 0.7698, 0.0218], ["In", 0.1855, 0.5556, 0.0021], ["Ga", 0.5295, 0.2305, 0.986], ["In", 0.7765, 0.9676, 0.9999], ["Ga", 0.4683, 0.7721, 0.0172], ["In", 0.7679, 0.467, 0.9953], ["O", 0.6045, 0.5815, 0.4818], ["O", 0.4569, 0.464, 0.737], ["O", 0.6468, 0.0175, 0.6025], ["O", 0.2925, 0.2495, 0.8422], ["O", 0.3603, 0.7636, 0.8478], ["Al", 0.9848, 0.4851, 0.8417], ["O", 0.7311, 0.5387, 0.5504], ["Al", 0.9244, 0.9537, 0.6446], ["O", 0.384, 0.7915, 0.755], ["O", 0.0681, 0.6065, 0.6949], ["O", 0.0003, 0.4273, 0.6577], ["O", 0.277, 0.4095, 0.7811], ["Al", 0.5443, 0.0891, 0.6309], ["O", 0.8838, 0.9541, 0.748], ["O", 0.5793, 0.9258, 0.7497], ["O", 0.8061, 0.9264, 0.5532], ["Al", 0.5947, 0.3496, 0.9107], ["Al", 0.5813, 0.4114, 0.7213], ["Al", 0.3303, 0.3877, 0.6449], ["Al", 0.9654, 0.5627, 0.6575], ["O", 0.3767, 0.8468, 0.9861], ["Al", 0.699, 0.2154, 0.7029], ["O", 0.5233, 0.7106, 0.5431], ["O", 0.8521, 0.3171, 0.9827], ["Al", 0.1754, 0.5467, 0.7213], ["Al", 0.3396, 0.8606, 0.9345], ["Al", 0.1729, 0.3857, 0.5781], ["Al", 0.5963, 0.596, 0.5347], ["O", 0.0103, 0.049, 0.9174], ["O", 0.1268, 0.2245, 0.7781], ["O", 0.6138, 0.8009, 0.6248], ["O", 0.137, 0.1296, 0.4897], ["Al", 0.1151, 0.7218, 0.9446], ["O", 0.608, 0.0854, 0.8881], ["Al", 0.8145, 0.0048, 0.7082], ["Al", 0.1543, 0.1239, 0.6936], ["O", 0.3747, 0.0626, 0.5629], ["O", 0.1117, 0.4279, 0.8299], ["O", 0.788, 0.9244, 0.6634], ["O", 0.1613, 0.8049, 0.7156], ["Al", 0.8748, 0.1821, 0.5788], ["Al", 0.7743, 0.2297, 0.9542], ["O", 0.5682, 0.9871, 0.6692], ["Al", 0.4775, 0.1339, 0.8972], ["O", 0.59, 0.6153, 0.6038], ["O", 0.1841, 0.284, 0.5424], ["O", 0.1031, 0.6424, 0.4886], ["O", 0.6669, 0.1727, 0.9816], ["O", 0.4173, 0.2869, 0.6587], ["O", 0.5286, 0.1964, 0.5954], ["O", 0.5018, 0.2684, 0.8824], ["Al", 0.5557, 0.2965, 0.6336], ["O", 0.79, 0.7162, 0.5845], ["O", 0.1538, 0.7448, 0.631], ["Al", 0.2193, 0.5199, 0.8094], ["O", 0.539, 0.3506, 0.9577], ["O", 0.1801, 0.9767, 0.876], ["O", 0.4151, 0.4452, 0.8479], ["O", 0.2914, 0.4723, 0.6822], ["O", 0.0656, 0.8566, 0.9396], ["Al", 0.0354, 0.7441, 0.5992], ["O", 0.0264, 0.99, 0.8092], ["O", 0.5206, 0.7659, 0.809], ["O", 0.7518, 0.6397, 0.7975], ["O", 0.825, 0.2594, 0.7002], ["Al", 0.5026, 0.744, 0.5941], ["O", 0.8786, 0.4067, 0.8483], ["O", 0.4198, 0.4678, 0.6184], ["O", 0.8378, 0.3519, 0.5653], ["O", 0.7288, 0.3042, 0.9137], ["Al", 0.9234, 0.9018, 0.7919], ["O", 0.5087, 0.5921, 0.6757], ["Al", 0.7685, 0.8915, 0.8637], ["O", 0.9696, 0.6252, 0.8224], ["Al", 0.1105, 0.3542, 0.6726], ["Al", 0.5584, 0.8418, 0.5271], ["Al", 0.0751, 0.7448, 0.6753], ["O", 0.239, 0.7689, 0.916], ["Al", 0.9243, 0.3886, 0.6132], ["Al", 0.2077, 0.3108, 0.7519], ["O", 0.3663, 0.0798, 0.8793], ["O", 0.4625, 0.3094, 0.7938], ["O", 0.4811, 0.5124, 0.5466], ["Al", 0.2498, 0.1106, 0.856], ["O", 0.732, 0.6498, 0.6688], ["O", 0.7856, 0.5412, 0.9408], ["O", 0.2614, 0.2108, 0.7132], ["O", 0.5787, 0.1163, 0.8029], ["Al", 0.3941, 0.5479, 0.7015], ["Al", 0.7058, 0.4032, 0.5614], ["Al", 0.9356, 0.9594, 0.5648], ["O", 0.2189, 0.0397, 0.8091], ["Al", 0.1434, 0.9325, 0.8301], ["O", 0.0283, 0.9747, 0.5273], ["O", 0.4985, 0.1181, 0.9492], ["O", 0.8667, 0.5168, 0.6189], ["Al", 0.4213, 0.4561, 0.7887], ["Al", 0.3711, 0.5501, 0.5789], ["O", 0.6418, 0.8458, 0.8752], ["O", 0.4778, 0.873, 0.5743], ["O", 0.7285, 0.2392, 0.8377], ["Al", 0.9634, 0.3513, 0.5371], ["Al", 0.5334, 0.2082, 0.7696], ["Al", 0.698, 0.6925, 0.6227], ["O", 0.6501, 0.9414, 0.9556], ["Al", 0.0343, 0.1874, 0.9106], ["Al", 0.5722, 0.0283, 0.7186], ["Al", 0.5287, 0.8094, 0.7591], ["O", 0.5418, 0.144, 0.5087], ["O", 0.2721, 0.9029, 0.5932], ["O", 0.5918, 0.696, 0.7417], ["O", 0.5522, 0.5248, 0.8039], ["O", 0.4216, 0.4095, 0.4784], ["Al", 0.3894, 0.7152, 0.7996], ["O", 0.0046, 0.5228, 0.8929], ["O", 0.1421, 0.5961, 0.7741], ["O", 0.0144, 0.8096, 0.7697], ["Al", 0.5525, 0.5022, 0.6324], ["Al", 0.4172, 0.3071, 0.8435], ["O", 0.7043, 0.0826, 0.7206], ["O", 0.5815, 0.4037, 0.6701], ["Al", 0.7039, 0.0243, 0.5549], ["O", 0.9593, 0.4445, 0.5016], ["Al", 0.155, 0.9241, 0.5521], ["O", 0.9674, 0.6967, 0.9328], ["O", 0.7996, 0.6489, 0.8797], ["Al", 0.8505, 0.592, 0.5745], ["O", 0.4755, 0.1331, 0.7262], ["O", 0.9042, 0.7604, 0.5109], ["O", 0.2544, 0.8903, 0.5177], ["O", 0.6268, 0.9658, 0.5189], ["O", 0.4658, 0.8409, 0.9112], ["O", 0.2921, 0.6322, 0.7193], ["Al", 0.0691, 0.7006, 0.7958], ["O", 0.8503, 0.8259, 0.8276], ["O", 0.3477, 0.5858, 0.7987], ["O", 0.5511, 0.6518, 0.8759], ["O", 0.2496, 0.9686, 0.9484], ["O", 0.2005, 0.595, 0.8586], ["O", 0.7622, 0.1496, 0.5481], ["Al", 0.6742, 0.61, 0.9086], ["O", 0.6188, 0.2859, 0.7382], ["Al", 0.0238, 0.7059, 0.5233], ["Al", 0.9228, 0.2031, 0.6729], ["Al", 0.8721, 0.0566, 0.8978], ["Al", 0.5271, 0.5269, 0.8552], ["O", 0.9014, 0.2535, 0.6243], ["O", 0.0601, 0.2264, 0.6835], ["O", 0.6452, 0.7117, 0.9436], ["O", 0.2506, 0.4942, 0.5703], ["Al", 0.4833, 0.3864, 0.5237], ["O", 0.1671, 0.0611, 0.5726], ["O", 0.2019, 0.0625, 0.6532], ["Al", 0.1773, 0.3181, 0.8575], ["O", 0.6222, 0.3527, 0.5244], ["O", 0.1082, 0.0318, 0.7328], ["Al", 0.1261, 0.9702, 0.9227], ["Al", 0.6377, 0.0741, 0.9405], ["Al", 0.1122, 0.091, 0.781], ["O", 0.1093, 0.7074, 0.9974], ["O", 0.7909, 0.0922, 0.9393], ["Al", 0.2977, 0.7713, 0.7129], ["Al", 0.6301, 0.6229, 0.6999], ["Al", 0.8393, 0.6807, 0.8303], ["O", 0.1387, 0.4052, 0.7212], ["Al", 0.2821, 0.0441, 0.6107], ["O", 0.6211, 0.3967, 0.6024], ["O", 0.3472, 0.8051, 0.6677], ["Al", 0.286, 0.7841, 0.6227], ["O", 0.6145, 0.4782, 0.8922], ["Al", 0.6441, 0.5939, 0.7754], ["O", 0.9091, 0.0572, 0.6002], ["Al", 0.3833, 0.171, 0.6861], ["O", 0.9822, 0.6351, 0.5667], ["O", 0.8549, 0.9042, 0.9055], ["O", 0.6833, 0.7693, 0.514], ["Al", 0.4599, 0.1686, 0.5514], ["O", 0.9819, 0.2117, 0.5448], ["O", 0.7854, 0.0276, 0.8535], ["O", 0.0333, 0.399, 0.5795], ["O", 0.1458, 0.7897, 0.8307], ["Al", 0.3711, 0.9267, 0.546], ["O", 0.3713, 0.6846, 0.5991], ["Al", 0.5088, 0.7799, 0.8618], ["O", 0.4486, 0.901, 0.5005], ["O", 0.1013, 0.7902, 0.5544], ["O", 0.9728, 0.8734, 0.6035], ["O", 0.1659, 0.5882, 0.9415], ["Al", 0.238, 0.7275, 0.8657], ["O", 0.9175, 0.0656, 0.6795], ["O", 0.4008, 0.0847, 0.6438], ["O", 0.9691, 0.6926, 0.6427], ["O", 0.6667, 0.5158, 0.7321], ["Al", 0.0557, 0.8988, 0.727], ["Al", 0.1175, 0.1603, 0.5397], ["Al", 0.8943, 0.5905, 0.9132], ["Al", 0.6621, 0.9222, 0.6405], ["Al", 0.6719, 0.1185, 0.8406], ["Al", 0.798, 0.7939, 0.5391], ["O", 0.9062, 0.2014, 0.8898], ["O", 0.8903, 0.847, 0.9884], ["O", 0.0008, 0.8715, 0.6808], ["O", 0.3977, 0.287, 0.5395], ["O", 0.1952, 0.3892, 0.9005], ["Al", 0.6048, 0.834, 0.9274], ["O", 0.2007, 0.3461, 0.6302], ["Al", 0.1461, 0.5133, 0.8987], ["O", 0.6186, 0.1927, 0.6601], ["Al", 0.9291, 0.8302, 0.9386], ["Al", 0.8163, 0.298, 0.8678], ["O", 0.058, 0.2345, 0.9574], ["O", 0.1296, 0.1908, 0.8729]]}, "structure_after_r2scan": {"lattice_angstrom": [[12.697, 0.0, 0.0], [0.0, 12.697, 0.0], [0.0, 0.0, 33.661]], "sites_fractional": [["Ga", 0.0366, 0.0268, 0.4714], ["In", 0.2913, 0.2811, 0.4848], ["Ga", 0.0345, 0.5153, 0.4636], ["In", 0.2348, 0.7611, 0.4722], ["Ga", 0.5265, 0.0079, 0.4764], ["In", 0.6881, 0.2168, 0.4886], ["Ga", 0.5085, 0.4986, 0.4491], ["In", 0.7066, 0.6986, 0.456], ["Sb", 0.1426, 0.3701, 0.4267], ["Sb", 0.3887, 0.129, 0.4302], ["Sb", 0.1108, 0.881, 0.4213], ["Sb", 0.3793, 0.6441, 0.4229], ["Sb", 0.6301, 0.3535, 0.4181], ["Sb", 0.8753, 0.1347, 0.4366], ["Sb", 0.6198, 0.8782, 0.4196], ["Sb", 0.888, 0.6188, 0.4213], ["Ga", 0.0001, 0.2521, 0.3824], ["In", 0.2571, 0.0077, 0.3795], ["Ga", 0.9965, 0.751, 0.376], ["In", 0.2547, 0.505, 0.3772], ["Ga", 0.4944, 0.2435, 0.3766], ["In", 0.7625, 0.0093, 0.3793], ["Ga", 0.5014, 0.7578, 0.3749], ["In", 0.7531, 0.4966, 0.3754], ["Sb", 0.1164, 0.125, 0.3301], ["Sb", 0.3836, 0.375, 0.3301], ["Sb", 0.1164, 0.625, 0.3301], ["Sb", 0.3836, 0.875, 0.3301], ["Sb", 0.6164, 0.125, 0.3301], ["Sb", 0.8836, 0.375, 0.3301], ["Sb", 0.6164, 0.625, 0.3301], ["Sb", 0.8836, 0.875, 0.3301], ["Ga", 0.0, 0.0, 0.2829], ["In", 0.25, 0.25, 0.2829], ["Ga", 0.0, 0.5, 0.2829], ["In", 0.25, 0.75, 0.2829], ["Ga", 0.5, 0.0, 0.2829], ["In", 0.75, 0.25, 0.2829], ["Ga", 0.5, 0.5, 0.2829], ["In", 0.75, 0.75, 0.2829], ["Sb", 0.1164, 0.375, 0.2358], ["Sb", 0.3836, 0.125, 0.2358], ["Sb", 0.1164, 0.875, 0.2358], ["Sb", 0.3836, 0.625, 0.2358], ["Sb", 0.6164, 0.375, 0.2358], ["Sb", 0.8836, 0.125, 0.2358], ["Sb", 0.6164, 0.875, 0.2358], ["Sb", 0.8836, 0.625, 0.2358], ["Ga", 0.0, 0.25, 0.1886], ["In", 0.25, 0.0, 0.1886], ["Ga", 0.0, 0.75, 0.1886], ["In", 0.25, 0.5, 0.1886], ["Ga", 0.5, 0.25, 0.1886], ["In", 0.75, 0.0, 0.1886], ["Ga", 0.5, 0.75, 0.1886], ["In", 0.75, 0.5, 0.1886], ["Sb", 0.1164, 0.125, 0.1415], ["Sb", 0.3836, 0.375, 0.1415], ["Sb", 0.1164, 0.625, 0.1415], ["Sb", 0.3836, 0.875, 0.1415], ["Sb", 0.6164, 0.125, 0.1415], ["Sb", 0.8836, 0.375, 0.1415], ["Sb", 0.6164, 0.625, 0.1415], ["Sb", 0.8836, 0.875, 0.1415], ["Ga", 0.9961, 0.0076, 0.0976], ["In", 0.2514, 0.2509, 0.091], ["Ga", 0.9975, 0.4999, 0.0958], ["In", 0.2525, 0.747, 0.095], ["Ga", 0.4979, 0.006, 0.0948], ["In", 0.7486, 0.2511, 0.0919], ["Ga", 0.508, 0.4928, 0.0942], ["In", 0.7492, 0.7453, 0.0949], ["Sb", 0.1048, 0.379, 0.0444], ["Sb", 0.3974, 0.1333, 0.0417], ["Sb", 0.1203, 0.8906, 0.0549], ["Sb", 0.373, 0.606, 0.0457], ["Sb", 0.6121, 0.3699, 0.0434], ["Sb", 0.8839, 0.1151, 0.0459], ["Sb", 0.6196, 0.8797, 0.0498], ["Sb", 0.8741, 0.61, 0.0477], ["Ga", 0.9814, 0.258, 0.998], ["In", 0.2799, 0.9742, 0.0061], ["Ga", 0.9902, 0.7633, 0.0199], ["In", 0.1872, 0.5503, 0.0012], ["Ga", 0.5266, 0.2189, 0.9841], ["In", 0.7773, 0.9617, 0.9971], ["Ga", 0.4684, 0.7688, 0.017], ["In", 0.7695, 0.4607, 0.9943], ["O", 0.6077, 0.5753, 0.4804], ["O", 0.4574, 0.4555, 0.7347], ["O", 0.647, 0.0112, 0.6002], ["O", 0.2904, 0.2377, 0.8384], ["O", 0.3591, 0.7512, 0.8462], ["Al", 0.9843, 0.4714, 0.8393], ["O", 0.7337, 0.5325, 0.5486], ["Al", 0.9263, 0.944, 0.6419], ["O", 0.3827, 0.7861, 0.7539], ["O", 0.0756, 0.5957, 0.6909], ["O", 0.0038, 0.4165, 0.655], ["O", 0.2774, 0.3992, 0.7783], ["Al", 0.5457, 0.0836, 0.6293], ["O", 0.8921, 0.9395, 0.7437], ["O", 0.5858, 0.9111, 0.7453], ["O", 0.8062, 0.9184, 0.5508], ["Al", 0.5949, 0.3358, 0.9078], ["Al", 0.5819, 0.4023, 0.7198], ["Al", 0.3327, 0.3812, 0.644], ["Al", 0.9726, 0.5525, 0.655], ["O", 0.376, 0.8387, 0.9845], ["Al", 0.7019, 0.2067, 0.7013], ["O", 0.5176, 0.7035, 0.5401], ["O", 0.8487, 0.3096, 0.98], ["Al", 0.1813, 0.5354, 0.7182], ["Al", 0.3386, 0.8476, 0.9331], ["Al", 0.1756, 0.3785, 0.576], ["Al", 0.5984, 0.5926, 0.5335], ["O", 0.0098, 0.0368, 0.9147], ["O", 0.1247, 0.2118, 0.7745], ["O", 0.615, 0.7954, 0.6214], ["O", 0.1348, 0.123, 0.4866], ["Al", 0.1129, 0.7098, 0.9425], ["O", 0.6073, 0.0742, 0.8854], ["Al", 0.8173, 0.994, 0.7056], ["Al", 0.1548, 0.1126, 0.6913], ["O", 0.3766, 0.0564, 0.5607], ["O", 0.1106, 0.4145, 0.8265], ["O", 0.7888, 0.9152, 0.6606], ["O", 0.1594, 0.7973, 0.7136], ["Al", 0.8767, 0.1738, 0.5761], ["Al", 0.7721, 0.219, 0.9526], ["O", 0.5697, 0.9809, 0.667], ["Al", 0.4764, 0.1218, 0.8945], ["O", 0.5908, 0.6097, 0.6009], ["O", 0.1862, 0.2777, 0.5396], ["O", 0.1031, 0.6376, 0.4856], ["O", 0.6641, 0.161, 0.9787], ["O", 0.4192, 0.28, 0.6578], ["O", 0.5304, 0.1912, 0.5938], ["O", 0.5015, 0.2559, 0.879], ["Al", 0.5581, 0.2907, 0.6323], ["O", 0.7923, 0.7083, 0.5834], ["O", 0.1555, 0.7384, 0.6284], ["Al", 0.2183, 0.5084, 0.807], ["O", 0.5382, 0.3361, 0.9543], ["O", 0.1792, 0.9648, 0.873], ["O", 0.4127, 0.4331, 0.845], ["O", 0.2934, 0.468, 0.6806], ["O", 0.0636, 0.8432, 0.9352], ["Al", 0.0374, 0.736, 0.597], ["O", 0.0271, 0.9748, 0.8054], ["O", 0.5191, 0.7563, 0.8075], ["O", 0.7522, 0.6306, 0.7938], ["O", 0.8269, 0.2513, 0.6973], ["Al", 0.5022, 0.7374, 0.5917], ["O", 0.8784, 0.3924, 0.8455], ["O", 0.4213, 0.4607, 0.6167], ["O", 0.8399, 0.345, 0.5629], ["O", 0.7282, 0.2888, 0.9103], ["Al", 0.923, 0.8865, 0.7894], ["O", 0.51, 0.5858, 0.6733], ["Al", 0.7668, 0.879, 0.8614], ["O", 0.9689, 0.611, 0.8194], ["Al", 0.1127, 0.3428, 0.6704], ["Al", 0.5574, 0.8341, 0.5252], ["Al", 0.0775, 0.736, 0.6731], ["O", 0.2384, 0.7561, 0.9141], ["Al", 0.9265, 0.3794, 0.611], ["Al", 0.2071, 0.2995, 0.7501], ["O", 0.367, 0.0686, 0.8748], ["O", 0.4628, 0.2983, 0.7913], ["O", 0.4837, 0.506, 0.5448], ["Al", 0.2485, 0.0982, 0.853], ["O", 0.7298, 0.6419, 0.6668], ["O", 0.7839, 0.5269, 0.9379], ["O", 0.262, 0.1999, 0.7107], ["O", 0.5815, 0.1018, 0.799], ["Al", 0.3967, 0.5433, 0.7001], ["Al", 0.708, 0.3969, 0.5597], ["Al", 0.936, 0.9514, 0.5621], ["O", 0.2185, 0.0275, 0.8059], ["Al", 0.1446, 0.9195, 0.8271], ["O", 0.0287, 0.9649, 0.5246], ["O", 0.4963, 0.1061, 0.9461], ["O", 0.8706, 0.5081, 0.617], ["Al", 0.4202, 0.446, 0.7866], ["Al", 0.3732, 0.5425, 0.5771], ["O", 0.6405, 0.8329, 0.8731], ["O", 0.4785, 0.8665, 0.5719], ["O", 0.7282, 0.2263, 0.8337], ["Al", 0.9656, 0.3443, 0.5348], ["Al", 0.5354, 0.1981, 0.7678], ["Al", 0.6982, 0.6864, 0.621], ["O", 0.6497, 0.9298, 0.9528], ["Al", 0.0319, 0.175, 0.9075], ["Al", 0.5751, 0.0189, 0.717], ["Al", 0.5276, 0.8003, 0.758], ["O", 0.5455, 0.1367, 0.507], ["O", 0.2741, 0.8959, 0.5907], ["O", 0.5867, 0.6847, 0.7404], ["O", 0.5515, 0.5127, 0.8021], ["O", 0.4242, 0.4031, 0.4768], ["Al", 0.3874, 0.7058, 0.7978], ["O", 0.004, 0.5102, 0.8903], ["O", 0.1427, 0.5835, 0.771], ["O", 0.011, 0.7928, 0.7669], ["Al", 0.5543, 0.4964, 0.6305], ["Al", 0.4152, 0.2949, 0.8409], ["O", 0.7079, 0.0729, 0.7182], ["O", 0.5832, 0.3976, 0.6683], ["Al", 0.7048, 0.017, 0.5527], ["O", 0.9604, 0.4361, 0.4989], ["Al", 0.1558, 0.9169, 0.5498], ["O", 0.9644, 0.6835, 0.9308], ["O", 0.799, 0.6335, 0.8765], ["Al", 0.8526, 0.5843, 0.5733], ["O", 0.4779, 0.1233, 0.724], ["O", 0.9036, 0.7533, 0.5088], ["O", 0.2553, 0.8851, 0.5151], ["O", 0.6291, 0.9561, 0.5164], ["O", 0.4648, 0.827, 0.9096], ["O", 0.2946, 0.6271, 0.7173], ["Al", 0.0689, 0.6864, 0.793], ["O", 0.8479, 0.8131, 0.8248], ["O", 0.347, 0.5759, 0.7959], ["O", 0.5499, 0.6386, 0.8734], ["O", 0.2482, 0.9568, 0.9454], ["O", 0.1988, 0.5824, 0.8563], ["O", 0.7647, 0.1411, 0.5453], ["Al", 0.6738, 0.5961, 0.9064], ["O", 0.6201, 0.2765, 0.7361], ["Al", 0.0239, 0.6993, 0.5211], ["Al", 0.9246, 0.1939, 0.6703], ["Al", 0.871, 0.0437, 0.8955], ["Al", 0.5248, 0.5141, 0.8534], ["O", 0.9033, 0.2444, 0.6216], ["O", 0.0618, 0.2153, 0.6801], ["O", 0.6459, 0.6983, 0.9407], ["O", 0.2537, 0.4862, 0.5668], ["Al", 0.4869, 0.3803, 0.5222], ["O", 0.169, 0.0539, 0.5692], ["O", 0.2021, 0.055, 0.65], ["Al", 0.1761, 0.3059, 0.8549], ["O", 0.6254, 0.3464, 0.5223], ["O", 0.1075, 0.0209, 0.7296], ["Al", 0.1251, 0.9572, 0.9198], ["Al", 0.635, 0.0626, 0.9383], ["Al", 0.1116, 0.0784, 0.778], ["O", 0.1089, 0.6997, 0.995], ["O", 0.791, 0.0809, 0.9373], ["Al", 0.2965, 0.7661, 0.7117], ["Al", 0.6302, 0.6147, 0.6987], ["Al", 0.839, 0.6675, 0.8277], ["O", 0.1419, 0.3936, 0.7183], ["Al", 0.2836, 0.0371, 0.6082], ["O", 0.623, 0.3906, 0.6005], ["O", 0.3465, 0.8, 0.6663], ["Al", 0.2872, 0.7781, 0.6212], ["O", 0.6138, 0.4646, 0.8895], ["Al", 0.6417, 0.5843, 0.7741], ["O", 0.9107, 0.0488, 0.5975], ["Al", 0.3845, 0.1628, 0.6843], ["O", 0.9832, 0.6278, 0.5641], ["O", 0.8543, 0.8918, 0.9026], ["O", 0.6825, 0.7568, 0.5143], ["Al", 0.4628, 0.1619, 0.5498], ["O", 0.9834, 0.2042, 0.542], ["O", 0.7841, 0.0147, 0.8506], ["O", 0.0358, 0.3908, 0.5771], ["O", 0.1472, 0.7764, 0.8273], ["Al", 0.3717, 0.9207, 0.5438], ["O", 0.3716, 0.6778, 0.5974], ["Al", 0.5071, 0.7673, 0.8606], ["O", 0.4493, 0.8952, 0.4982], ["O", 0.1034, 0.7824, 0.5518], ["O", 0.9728, 0.8643, 0.6004], ["O", 0.1636, 0.5762, 0.9398], ["Al", 0.2369, 0.7146, 0.8639], ["O", 0.9176, 0.0564, 0.6764], ["O", 0.402, 0.0784, 0.6415], ["O", 0.9721, 0.6825, 0.6402], ["O", 0.6659, 0.5072, 0.7306], ["Al", 0.0489, 0.8892, 0.7249], ["Al", 0.1193, 0.1541, 0.5368], ["Al", 0.893, 0.577, 0.911], ["Al", 0.6626, 0.9158, 0.6382], ["Al", 0.6716, 0.1059, 0.8381], ["Al", 0.7988, 0.7853, 0.5382], ["O", 0.9054, 0.186, 0.8851], ["O", 0.8906, 0.8396, 0.9858], ["O", 0.0019, 0.862, 0.6773], ["O", 0.4014, 0.2801, 0.5373], ["O", 0.1948, 0.3775, 0.8974], ["Al", 0.6044, 0.821, 0.9258], ["O", 0.2041, 0.3399, 0.6282], ["Al", 0.1454, 0.5012, 0.8972], ["O", 0.6211, 0.1862, 0.6584], ["Al", 0.9272, 0.8176, 0.9363], ["Al", 0.8153, 0.2837, 0.8647], ["O", 0.0513, 0.2279, 0.9536], ["O", 0.1288, 0.1782, 0.8699]]}, "definitions": "The barrier for holes is the channel's valence edge less the insulator's, and that for electrons is the insulator's conduction edge less the channel's. By our own rule, the glass's valence edge passes over one filled level for every 20 anions, which in oxides usually puts it 0.2 to 0.7 eV under the highest, and with nitrogen can put it further. Its conduction edge passes over up to as many empty levels that are spread over fewer than ten atoms.", "notes_on_the_results": {"caveats": ["The channel has next to no gap in this calculation, and any that the real one has would lower the barrier for electrons."]}, "run_times": ["r²SCAN and HSE06 on the channel's crystal in our DFT code (8 atoms): 296 s on 16 vCPUs (Intel Xeon).", "melt, quench and vibrations of the glass with PET-MAD, 6 runs (125 atoms): 1,840 to 2,189 s each on 4 vCPUs (Intel Xeon).", "r²SCAN relaxation of the glass in our DFT code, 6 runs (125 atoms): 111 to 282 s each on 16 vCPUs (AMD EPYC, Intel Xeon).", "levels of the glass in our DFT code, once with HSE06 and twice with dielectric-dependent PBE0, 6 runs (125 atoms): 141 to 354 s each on 16 vCPUs (AMD EPYC, Intel Xeon).", "melt and quench of the insulator on the channel with PET-MAD, 10 runs (300 atoms): 671 to 3,000 s each on 16 vCPUs (AMD EPYC, Intel Xeon).", "r²SCAN relaxation of the stack in our DFT code, 10 runs (300 atoms): 267 to 737 s each on 16 vCPUs (AMD EPYC, Intel Xeon)."]}